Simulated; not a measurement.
{"material": "amorphous SiO₂/largely crystalline HfO₂ with an oxide layer of 50% Lu and 50% Pm", "family": "dipole layers between amorphous silica and largely crystalline hafnia", "design": {"dopant": "Lu", "codopant": "Pm", "share": 50}, "added_cations_1e14_per_cm2": {"Lu": 3.63, "Pm": 3.63}, "method": "Learned potentials made this structure. NEP89 quenched the two films, and PET-MAD relaxed them, and then, with every mass set to 25 u, melted the middle of the stack at 5000 K, held it at 3200 K for 4.5 ps, cooled it to 1400 K in 9 ps and then to 100 K, and relaxed it. r²SCAN in our DFT code at 500 eV (PAW, Γ point, dipole correction) then relaxed it for up to 12 steps, towards 0.12 eV/Å. Atoms tagged 0 stayed where the potentials put them, and those tagged 2 moved as one body. The undoped stacks' and crystalline oxides' values were calculated beforehand in our DFT code, with the same PAW files. A threshold shift is the vacuum step of a blank, which is the same stack with a layer of HfO₂, less this stack's. The learned potential is poor for open 4f shells, so it melted La in place of Pm, and only the DFT relaxation tells the two apart. There Pm is trivalent, with its 4f electrons held in the core, so their levels are left out of the gap.", "check_against_measurements": "This method missed its check: for six elements, differences between mean shifts were 0.32 V off, where 0.25 was allowed and predicting no change gives 0.44. That supports a large change's direction, and not its size. The other quantities are unchecked. No measured shift was compared for Lu. No measured shift was compared for Pm.", "limits": "There is no silicon channel, gate metal or fixed charge, and the layer was put at the interface by hand. The potentials have no explicit long-range electrostatics. PET-MAD's energies favour large dipoles more than r²SCAN's do, so it probably exaggerates differences between layers. The slab's free faces can set its gap. The melt's height is fixed by an assumed volume for each oxide, which the added thickness mostly repeats.", "note": "This is one small glass. Its step scatters from glass to glass by 0.6 to 1.2 V, depending on the layer, so only the mean of many is a prediction. A state's shares are as our DFT code divides it among the atoms, and another division would give other shares.", "caution": "Some of these results are doubtful; see the notes after them.", "zero_of_the_shifts": "The blank only adds HfO₂ to HfO₂, which should shift nothing, yet its vacuum step lies 0.26 ± 0.05 V from that of the stack with no layer, for an unknown cause. So the zero of these shifts is unsure by about that much, and those from the blank were mostly more negative than the measured ones.", "threshold_shift_of_all_cells_V": {"mean": -0.48, "standard_error": 0.073, "cells": 127, "mean_from_the_stack_with_no_layer": -0.215}, "r2SCAN": {"vacuum_step_hafnia_less_silica_eV": -1.986, "slab_gap_eV": 3.757, "highest_filled_state_shares": {"O": 0.96, "Si": 0.03, "Hf": 0.0, "Pm": 0.01, "Lu": 0.0}, "lowest_empty_state_shares": {"O": 0.39, "Si": 0.0, "Hf": 0.6, "Pm": 0.0, "Lu": 0.0}, "threshold_shift_V": 0.397, "largest_force_left_eV_per_angstrom": 0.119, "dopants": {"Lu": {"effective_coordination_number": 5.59, "oxygen_bond_angstrom": 2.211, "share_of_its_oxygens_on_Si": 0.52, "share_of_its_oxygens_on_Hf": 0.57}, "Pm": {"effective_coordination_number": 5.57, "oxygen_bond_angstrom": 2.355, "share_of_its_oxygens_on_Si": 0.64, "share_of_its_oxygens_on_Hf": 0.41}}, "Si_O_Si_bridges": 40, "oxygens_on_one_Si": 16, "O_O_bonds": 0}, "structure_from_the_learned_potentials": {"cell_angstrom": [10.5, 10.5, 29.0], "elements": "O Si O O Si O O O O O O O Si Si O O Si Si O O Si O O O O O O Si Si O Si Si O Si Si Si O Si O O O Si Si O O O O O Si Si O O Si Si O O O O O O Si O O O O Si O O O O Si O O O O Hf O O Hf O O O O O O O Hf O O O O O O Hf O O O O Hf O O O Hf Hf O O Hf Hf O O O O O O O O Hf O Hf O Hf Hf O Hf O Hf O Hf O Hf Hf O Hf O O Hf O Hf Hf O O Hf O Hf O Pm O O Pm O Lu O Lu O O Lu Pm O Pm O O O O Lu", "tags": "11101010001001110000010010011111101100010101111100010010000101001011001012222211221111222121212211221211112221111112122212222121211121212221121111111111111111111111", "positions_angstrom": [[1.125, 4.014, 11.972], [1.277, 7.575, 11.509], [0.11, 0.913, 10.286], [10.174, 3.996, 5.133], [7.386, 10.394, 12.742], [6.128, 1.006, 5.611], [5.808, 1.678, 10.121], [4.032, 7.667, 8.234], [0.287, 7.834, 7.449], [8.171, 8.088, 7.798], [6.173, 9.653, 11.96], [9.475, 1.37, 5.524], [5.433, 10.312, 6.505], [3.409, 4.312, 9.473], [9.518, 9.041, 9.781], [8.612, 0.1, 11.724], [9.619, 8.668, 8.198], [2.504, 10.096, 6.766], [2.319, 4.42, 5.511], [2.261, 8.677, 5.964], [0.765, 8.012, 5.904], [6.78, 6.794, 9.889], [1.303, 0.606, 6.394], [10.314, 9.224, 5.293], [6.854, 4.813, 11.685], [5.412, 8.695, 6.187], [7.575, 3.194, 5.435], [8.47, 2.87, 16.609], [4.56, 9.754, 11.839], [3.703, 6.669, 14.591], [5.885, 5.89, 10.904], [9.209, 0.148, 10.205], [10.278, 4.169, 9.711], [4.936, 7.294, 6.93], [3.842, 7.172, 13.043], [0.823, 4.934, 10.691], [6.409, 2.52, 7.737], [6.594, 1.3, 8.798], [6.242, 6.45, 7.377], [3.201, 2.946, 10.309], [8.523, 5.543, 8.357], [7.725, 4.746, 13.101], [10.264, 0.127, 6.178], [8.108, 0.923, 9.287], [6.715, 4.257, 14.289], [3.837, 0.681, 12.045], [4.83, 4.932, 10.096], [5.097, 6.604, 12.136], [9.132, 2.937, 5.841], [0.816, 5.0, 5.765], [6.099, 10.469, 7.988], [1.925, 8.104, 10.112], [6.217, 2.586, 6.112], [9.75, 4.507, 8.23], [0.204, 6.372, 11.155], [9.269, 3.171, 7.445], [0.504, 5.069, 7.363], [4.152, 6.164, 6.053], [0.719, 6.55, 5.201], [4.25, 9.164, 10.356], [3.755, 4.588, 6.284], [3.977, 8.779, 13.011], [2.544, 9.824, 8.359], [3.454, 4.271, 7.848], [0.525, 8.595, 12.479], [7.463, 6.754, 8.37], [8.018, 9.433, 13.93], [6.698, 1.261, 13.299], [3.888, 0.28, 6.364], [4.923, 3.544, 5.785], [3.192, 8.647, 9.265], [9.679, 10.195, 7.64], [1.74, 2.124, 17.402], [2.825, 2.373, 21.847], [0.099, 2.365, 22.042], [4.229, 7.615, 22.337], [2.857, 0.616, 23.798], [8.109, 0.617, 23.799], [8.267, 2.387, 19.808], [8.998, 7.717, 16.099], [0.093, 5.862, 22.046], [8.103, 4.116, 23.813], [1.692, 3.968, 19.45], [4.117, 4.269, 20.172], [9.297, 5.781, 18.067], [2.583, 0.417, 15.562], [9.476, 4.112, 22.338], [2.853, 4.114, 23.808], [0.418, 0.61, 23.857], [8.913, 7.618, 19.984], [2.816, 5.859, 21.85], [1.789, 4.372, 15.784], [8.066, 5.859, 21.852], [8.068, 5.662, 19.691], [8.076, 2.375, 21.852], [0.1, 9.36, 22.038], [1.212, 8.438, 16.65], [4.06, 0.517, 20.181], [1.567, 2.364, 23.43], [8.106, 7.613, 23.803], [9.472, 9.497, 18.125], [5.664, 7.619, 23.867], [1.813, 10.327, 17.18], [10.323, 7.599, 18.016], [1.643, 0.413, 19.256], [5.817, 0.585, 16.479], [4.229, 4.116, 22.337], [6.818, 2.368, 23.434], [5.345, 9.364, 22.046], [6.906, 0.961, 19.393], [3.536, 9.636, 17.962], [4.387, 2.332, 18.269], [6.65, 9.21, 18.368], [6.607, 5.891, 18.307], [3.869, 7.536, 20.18], [0.414, 7.613, 23.862], [2.105, 6.392, 15.818], [5.669, 0.616, 23.86], [9.481, 7.611, 22.334], [5.662, 4.116, 23.866], [5.287, 0.299, 18.347], [4.235, 0.618, 22.334], [2.854, 7.612, 23.805], [6.813, 5.865, 23.438], [5.35, 2.368, 22.044], [5.334, 4.221, 18.541], [5.342, 5.867, 22.051], [2.736, 9.202, 19.848], [2.823, 9.363, 21.849], [2.735, 5.846, 19.504], [2.515, 2.404, 15.386], [8.278, 6.203, 13.648], [1.566, 9.36, 23.43], [9.296, 0.659, 20.278], [8.075, 9.363, 21.85], [2.707, 2.188, 19.473], [0.412, 4.111, 23.864], [9.486, 0.612, 22.332], [6.816, 9.364, 23.432], [6.858, 3.889, 19.835], [6.938, 3.458, 16.946], [1.562, 5.86, 23.434], [1.351, 6.069, 17.752], [8.161, 9.574, 19.67], [0.614, 6.395, 14.591], [7.593, 5.843, 16.123], [2.17, 5.282, 9.846], [3.888, 5.505, 17.916], [1.586, 1.637, 11.677], [1.295, 7.861, 19.491], [0.185, 4.243, 13.928], [9.357, 4.143, 20.229], [9.597, 7.838, 13.87], [9.371, 4.052, 15.923], [9.252, 2.556, 17.997], [6.134, 2.248, 15.08], [7.867, 9.859, 16.272], [8.293, 1.593, 15.686], [5.1, 2.689, 11.851], [1.142, 2.324, 14.019], [8.945, 3.757, 12.912], [2.481, 6.767, 12.28], [4.195, 2.744, 14.459], [0.475, 4.058, 17.687]]}, "structure_after_r2SCAN": {"cell_angstrom": [10.5, 10.5, 29.0], "elements": "O Si O O Si O O O O O O O Si Si O O Si Si O O Si O O O O O O Si Si O Si Si O Si Si Si O Si O O O Si Si O O O O O Si Si O O Si Si O O O O O O Si O O O O Si O O O O Si O O O O Hf O O Hf O O O O O O O Hf O O O O O O Hf O O O O Hf O O O Hf Hf O O Hf Hf O O O O O O O O Hf O Hf O Hf Hf O Hf O Hf O Hf O Hf Hf O Hf O O Hf O Hf Hf O O Hf O Hf O Pm O O Pm O Lu O Lu O O Lu Pm O Pm O O O O Lu", "tags": "11101010001001110000010010011111101100010101111100010010000101001011001012222211221111222121212211221211112221111112122212222121211121212221121111111111111111111111", "positions_angstrom": [[1.238, 4.0, 11.855], [1.348, 7.583, 11.486], [0.16, 0.957, 10.22], [10.174, 3.996, 5.133], [7.419, 10.469, 12.648], [6.128, 1.006, 5.611], [5.809, 1.63, 10.121], [4.032, 7.667, 8.234], [0.287, 7.834, 7.449], [8.171, 8.088, 7.798], [6.168, 9.735, 11.934], [9.475, 1.37, 5.524], [5.433, 10.312, 6.505], [3.422, 4.346, 9.455], [9.547, 9.065, 9.773], [8.664, 0.122, 11.661], [9.619, 8.668, 8.198], [2.504, 10.096, 6.766], [2.319, 4.42, 5.511], [2.261, 8.677, 5.964], [0.765, 8.012, 5.904], [6.812, 6.803, 9.891], [1.303, 0.606, 6.394], [10.314, 9.224, 5.293], [6.791, 4.785, 11.687], [5.412, 8.695, 6.187], [7.575, 3.194, 5.435], [8.731, 2.806, 16.412], [4.562, 9.859, 11.783], [3.829, 6.755, 14.505], [5.898, 5.916, 10.885], [9.262, 0.194, 10.146], [10.272, 4.192, 9.713], [4.936, 7.294, 6.93], [3.911, 7.267, 12.966], [0.847, 4.963, 10.638], [6.409, 2.52, 7.737], [6.594, 1.3, 8.798], [6.242, 6.45, 7.377], [3.261, 2.972, 10.282], [8.523, 5.543, 8.357], [7.789, 4.823, 13.02], [10.264, 0.127, 6.178], [8.127, 0.958, 9.254], [6.926, 4.291, 14.299], [3.835, 0.786, 11.99], [4.826, 4.969, 10.1], [5.17, 6.717, 12.082], [9.132, 2.937, 5.841], [0.816, 5.0, 5.765], [6.099, 10.469, 7.988], [1.963, 8.078, 10.076], [6.217, 2.586, 6.112], [9.75, 4.507, 8.23], [0.25, 6.384, 11.18], [9.269, 3.171, 7.445], [0.504, 5.069, 7.363], [4.152, 6.164, 6.053], [0.719, 6.55, 5.201], [4.259, 9.242, 10.314], [3.755, 4.588, 6.284], [3.955, 8.871, 12.931], [2.544, 9.824, 8.359], [3.454, 4.271, 7.848], [0.638, 8.642, 12.437], [7.463, 6.754, 8.37], [8.033, 9.506, 13.85], [6.787, 1.398, 13.125], [3.888, 0.28, 6.364], [4.923, 3.544, 5.785], [3.214, 8.66, 9.246], [9.679, 10.195, 7.64], [2.011, 2.131, 17.19], [3.144, 2.376, 21.576], [0.418, 2.368, 21.77], [4.548, 7.618, 22.066], [3.176, 0.62, 23.526], [8.428, 0.62, 23.527], [8.545, 2.394, 19.543], [9.144, 7.756, 15.924], [0.412, 5.865, 21.775], [8.422, 4.119, 23.541], [2.003, 3.957, 19.232], [4.436, 4.255, 19.924], [9.576, 5.768, 17.8], [2.764, 0.416, 15.334], [9.795, 4.115, 22.066], [3.172, 4.117, 23.536], [0.738, 0.613, 23.585], [9.198, 7.632, 19.689], [3.136, 5.862, 21.578], [1.969, 4.376, 15.58], [8.386, 5.863, 21.58], [8.352, 5.659, 19.426], [8.395, 2.379, 21.58], [0.419, 9.363, 21.767], [1.425, 8.41, 16.392], [4.368, 0.52, 19.92], [1.886, 2.368, 23.158], [8.425, 7.616, 23.531], [9.724, 9.556, 17.843], [5.984, 7.623, 23.596], [2.023, 10.317, 16.948], [10.542, 7.623, 17.785], [1.93, 0.428, 19.036], [6.037, 0.521, 16.23], [4.548, 4.119, 22.065], [7.137, 2.371, 23.163], [5.665, 9.367, 21.774], [7.214, 0.974, 19.07], [3.772, 9.639, 17.693], [4.683, 2.32, 17.99], [6.902, 9.2, 18.153], [6.903, 5.876, 18.03], [4.152, 7.536, 19.909], [0.734, 7.616, 23.59], [2.198, 6.439, 15.605], [5.988, 0.619, 23.588], [9.8, 7.614, 22.063], [5.981, 4.119, 23.594], [5.542, 0.261, 18.096], [4.554, 0.621, 22.062], [3.173, 7.616, 23.533], [7.132, 5.868, 23.166], [5.669, 2.372, 21.773], [5.651, 4.194, 18.281], [5.662, 5.871, 21.779], [3.003, 9.198, 19.586], [3.143, 9.366, 21.577], [3.067, 5.811, 19.242], [2.704, 2.406, 15.161], [8.216, 6.326, 13.526], [1.885, 9.363, 23.158], [9.584, 0.679, 20.022], [8.395, 9.366, 21.578], [3.009, 2.185, 19.208], [0.731, 4.115, 23.592], [9.805, 0.615, 22.06], [7.135, 9.368, 23.16], [7.15, 3.912, 19.621], [7.224, 3.393, 16.818], [1.881, 5.863, 23.162], [1.622, 6.087, 17.585], [8.445, 9.608, 19.403], [0.639, 6.376, 14.448], [7.954, 5.772, 15.958], [2.179, 5.318, 9.787], [4.191, 5.45, 17.672], [1.689, 1.721, 11.514], [1.512, 7.965, 19.233], [0.343, 4.238, 13.786], [9.661, 4.15, 19.948], [9.63, 7.88, 13.711], [9.59, 4.006, 15.716], [9.576, 2.524, 17.768], [6.299, 2.264, 14.96], [8.049, 9.85, 16.107], [8.525, 1.517, 15.514], [5.134, 2.73, 11.768], [1.322, 2.301, 13.816], [9.072, 3.946, 12.749], [2.559, 6.77, 12.241], [4.385, 2.79, 14.249], [0.749, 4.054, 17.498]]}, "notes_on_the_results": {"known_limit": "Where our DFT code holds a lanthanide's 4f shell in the core, it uses pslibrary's PAW files with an added f projector. That projector was set by agreement with VASP, so a repeat in VASP isn't wholly independent. "}, "run_times": ["melt and quench of 2 cells with the learned potential PET-MAD, 64 runs (164 atoms): 2,799 to 5,466 s each on 4 vCPUs (AMD EPYC, Intel Xeon).", "r²SCAN relaxation in our DFT code, 128 runs (164 atoms): 192 to 1,588 s each on 16 vCPUs (AMD EPYC, Intel Xeon).", "HSE06 single point in our DFT code, 4 runs (164 atoms): 889 to 1,066 s each on 16 vCPUs (Intel Xeon)."]}